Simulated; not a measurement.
{"subject": "A step of wet etching: the Si–O bond of Si(OH)₃–OH, attacked in water by F⁻, with 1 further water molecule", "context": "The molecule can be a dissolved product of etching. The etchant is met in ammonium fluoride and buffered HF. Clusters and etchants are crossed systematically, so this needn't be a workable etch, and one step's rate isn't a film's etch rate.", "cluster_smiles": "O[Si:1](O)(O)[OH:2]", "etchant_smiles": "[F-:3]", "numbered_atoms": "1 is the centre, 2 leaves it, and 3 or an atom like it attacks. Protons on N, O, S and halogens are free to move, so the names are of the starting forms.", "total_charge": -1, "method": {"search": "A learned potential (OrbMol-v2), with a correction for the solvent that we fitted to DFT, searched at random for the complexes, intermediates and saddles, with protons passing directly or by way of the other molecules. It kept only paths on which the named etchant breaks the named bond, though a water may bind the centre too, and which leave the cluster's other bonds whole. So an attack by another of the molecules, on another bond or on a capping group may be faster. Most of that search ran on a quicker network that we taught to copy the potential, which then refined the lowest. All structures are closed shells, so no path by way of radicals, or of the solid's own electrons and holes, was searched.", "structures_and_vibrations": "B3LYP-D4 in PySCF, in a C-PCM continuum of water with SMD's radii (but at least 2 Å for metals), then converged the lowest candidates, followed each saddle downhill to both its ends by relaxations in short steps, and gave the vibrations, by differences of its forces. Its basis is def2-SVP on H to F, and def2-TZVP on heavier atoms without the main groups' f functions, with diffuse functions on N, chalcogens and halogens. Every structure, vibration and energy here is from DFT or beyond. ", "energies": "Final energies are single points by PySCF, in the def2-TZVPD basis with density fitting, in SMD's continuum of water at 25 °C, with SMD18's radii for Br and I and at least 2 Å for each metal. Elements past Kr have def2's scalar-relativistic core potentials, and there is no other relativity, no spin–orbit coupling and no counterpoise correction. The second continuum is C-PCM, with 1.2 times the van der Waals radii (1.32 Å for H, and at least 2.4 Å for metals) and no surface tensions. The values in a vacuum are on the same structures. There most ions with two or more negative charges don't bind their last electrons, which only the basis holds in. CCSD(T) is a composite estimate of its basis limit in a vacuum, with ωB97M-V's solvation energy added: Hartree–Fock in quadruple zeta, MP2's correlation extrapolated from triple and quadruple zeta (both by PySCF), and Psi4's DLPNO-CCSD(T) less its local MP2 in triple zeta, with its normal cut-offs, but for a tight one on pairs and looser ones on triples. The bases are jun-cc-pV(n+d)Z for H, B to F and Al to Cl, cc-pwCVnZ for the d block, and aug-cc-pwCVnZ less its highest diffuse shell for the heavier p block, with core potentials from Cu on. The d block's outer cores and the heavier p block's d shells are correlated, and other cores are frozen. On 14 small reactions of ours, the local approximation was 0.014 eV (0.6% of their mean size) from canonical CCSD(T) on average, and at most 0.04 eV (3%), and bound every complex a little too weakly.", "charges_and_bond_orders": "Charges, Wiberg's bond orders (both in intrinsic atomic orbitals) and frontier levels are ωB97M-V's in SMD. Atoms are numbered by their lines in that point's own structure, and angles are in degrees.", "free_energies": "A free energy adds to each method's energy the zero-point and thermal terms of a rigid rotor and harmonic oscillator, with Grimme's free-rotor entropy for soft modes, at 1 mol/L. Each state is the lowest arrangement that was found for it, with no symmetry number or entropy of conformers, so values are for one bond. Changes of conformer and of hydrogen bonds, the moves of protons away from an intermediate's centre or within the reactants' and products' complexes, and a metal's uptake of water are all taken to be fast.", "barriers_and_rates": "The barrier is the largest rise in free energy along the path, from the separate reactants, their complex, or any intermediate that is reached before that rise's top. B3LYP-D4, with estimated thermal terms, judges which minima off the path are so reached. But where such a minimum seemed deep enough to raise the barrier, and its way in lay within about 30 kJ/mol of that top, ωB97M-V at 25 °C settles it for all methods. Every method's barrier is along the path that is lowest by ωB97M-V, which needn't be its own lowest. Rates are Eyring's, with no tunnelling or recrossing. The continuum is that of pure water at 25 °C at every temperature, which is a rough stand-in for a hot or concentrated bath, and its own entropy is counted in the energy. Bringing molecules together costs a gas's entropy here, so a barrier from the separate reactants probably grows too fast with temperature, by roughly 15 kJ/mol in 100 K, and these rates give no reliable activation energy."}, "known_errors": "These calculations missed their check against measurements, in every method. On 31 measured rates of molecules in water, ωB97M-V's barriers are 13 kJ/mol (17%) off on average, which is over a hundredfold in rate. It orders 49 of 53 clearly different pairs of molecules' rates rightly, but its differences are about as far off as the measured ones are large. Against 19 etch rates of Si, Ge and their compounds, each taken as one site's barrier, it's 27 kJ/mol (30%) off, and orders only 16 of 21 clear pairs rightly, so it doesn't predict selectivities. Its 22 activation energies are 30 kJ/mol (51%) too low on average. No molecule tested an oxidation, fluoride's attack on Si, or any bond of Si or Ge but Si–O, and nothing tested HfO₂, ZrO₂, a low-k film or any III–V compound but AlN. For Si–O bonds, ωB97M-V's barriers are 13 kJ/mol (19%) too high on average for four methylsiloxanes with H₃O⁺ and OH⁻, but 30 (30%) too low against six etch rates of silica. The continuum alone hydrates a small ion too weakly, so with few waters the separate reactants lie too high, by tens of kJ/mol where there are none, and the levels above them are too low. The barrier can still be much higher, with so little water to carry a proton or hydrate the group that leaves. In our own tests, three new searches in place of the one, with an earlier and less thorough way of following them up, moved 102 barriers by 4 kJ/mol (6%) on average, 13 of them by over 10, and by at most 26. Converging and vibrating the structures again in a triple-zeta basis on every atom moved 21 smaller cases' barriers by 1.2 kJ/mol (1.4%) on average, and by at most 4. The forces leave out the grid's response. Adding it, on a finer grid, moved 34 structures' free energies by 0.3 kJ/mol on average (0.4% of a typical barrier), and by at most 3.", "separate_reactants": {"about": "The zero of every level is the cluster alone at 1 mol/L, and the etchant together with its waters at 1 mol/L, each in the continuum.", "cluster": {"centre": "Si2", "centre's_charge": 1.97, "centre's_neighbours": [{"atoms": "Si2–O5", "group": "OH, which leaves", "length_ang": 1.635, "bond_order": 0.75, "charge": -0.92, "hydrogen_bonds_accepted": 0}, {"atoms": "Si2–O1", "group": "OH", "length_ang": 1.635, "bond_order": 0.75, "charge": -0.92, "hydrogen_bonds_accepted": 0, "angle_from_the_leaving_atom": 114}, {"atoms": "Si2–O3", "group": "OH", "length_ang": 1.635, "bond_order": 0.75, "charge": -0.92, "hydrogen_bonds_accepted": 0, "angle_from_the_leaving_atom": 101}, {"atoms": "Si2–O4", "group": "OH", "length_ang": 1.635, "bond_order": 0.75, "charge": -0.92, "hydrogen_bonds_accepted": 0, "angle_from_the_leaving_atom": 114}], "highest_filled_eV": -11.397, "lowest_empty_eV": 0.559}, "etchant_with_its_waters": {"molecules": "F⁻ + H₂O", "highest_filled_eV": -10.599}}, "mechanism": "associative: the centre takes a new group, and the bond breaks afterwards", "lowest_path_found": [{"point": "the reactants' complex", "molecules": "SiH₄O₄ + F⁻ + H₂O", "free_energy_at_25_C_kJ_per_mol": {"ωB97M-V": -14.0, "PBE0-D3(BJ)": -18.5, "r²SCAN-D4": -22.9, "LC-ωPBE-D3(BJ)": -10.7, "CCSD(T)": -14.3, "ωB97M-V in C-PCM": -17.3}, "energy_without_thermal_terms_by_ωB97M-V_kJ_per_mol": -62.4, "centre": "Si2", "centre's_charge": 1.94, "centre's_neighbours": [{"atoms": "Si2–O5", "group": "OH, which leaves", "length_ang": 1.648, "bond_order": 0.72, "charge": -0.93, "hydrogen_bonds_accepted": 0}, {"atoms": "Si2–O1", "group": "OH", "length_ang": 1.644, "bond_order": 0.73, "charge": -0.93, "hydrogen_bonds_accepted": 0, "angle_from_the_leaving_atom": 106}, {"atoms": "Si2–O3", "group": "OH", "length_ang": 1.618, "bond_order": 0.8, "charge": -0.98, "hydrogen_bonds_accepted": 0, "angle_from_the_leaving_atom": 107}, {"atoms": "Si2–O4", "group": "OH", "length_ang": 1.635, "bond_order": 0.76, "charge": -0.96, "hydrogen_bonds_accepted": 0, "angle_from_the_leaving_atom": 112}]}, {"point": "saddle 1", "what": "Between the two ends of its descents, Si2–F6 forms.", "unstable_mode_per_cm": "176i", "that_mode_mostly_changes": ["Si2–F6"], "free_energy_at_25_C_kJ_per_mol": {"ωB97M-V": 0.8, "PBE0-D3(BJ)": 6.9, "r²SCAN-D4": -1.4, "LC-ωPBE-D3(BJ)": 8.8, "CCSD(T)": 1.6, "ωB97M-V in C-PCM": 4.1}, "energy_without_thermal_terms_by_ωB97M-V_kJ_per_mol": -46.7, "centre": "Si2", "centre's_charge": 1.92, "centre's_neighbours": [{"atoms": "Si2–O5", "group": "OH, which leaves", "length_ang": 1.67, "bond_order": 0.67, "charge": -0.94, "hydrogen_bonds_accepted": 0}, {"atoms": "Si2–O1", "group": "OH", "length_ang": 1.657, "bond_order": 0.72, "charge": -0.93, "hydrogen_bonds_accepted": 0, "angle_from_the_leaving_atom": 101}, {"atoms": "Si2–O3", "group": "OH", "length_ang": 1.652, "bond_order": 0.72, "charge": -0.93, "hydrogen_bonds_accepted": 0, "angle_from_the_leaving_atom": 97}, {"atoms": "Si2–O4", "group": "OH", "length_ang": 1.657, "bond_order": 0.72, "charge": -0.93, "hydrogen_bonds_accepted": 0, "angle_from_the_leaving_atom": 101}, {"atoms": "Si2–F6", "group": "F", "length_ang": 2.259, "bond_order": 0.2, "charge": -0.72, "hydrogen_bonds_accepted": 1, "angle_from_the_leaving_atom": 177}]}, {"point": "intermediate 1", "what": "an adduct", "molecules": "SiH₄O₄F⁻ + H₂O", "free_energy_at_25_C_kJ_per_mol": {"ωB97M-V": -12.3, "PBE0-D3(BJ)": -6.2, "r²SCAN-D4": -14.1, "LC-ωPBE-D3(BJ)": -4.5, "CCSD(T)": -15.4, "ωB97M-V in C-PCM": -9.4}, "energy_without_thermal_terms_by_ωB97M-V_kJ_per_mol": -65.5, "centre": "Si2", "centre's_charge": 1.9, "centre's_neighbours": [{"atoms": "Si2–O5", "group": "OH, which leaves", "length_ang": 1.746, "bond_order": 0.55, "charge": -0.92, "hydrogen_bonds_accepted": 1}, {"atoms": "Si2–O1", "group": "OH", "length_ang": 1.684, "bond_order": 0.68, "charge": -0.94, "hydrogen_bonds_accepted": 0, "angle_from_the_leaving_atom": 89}, {"atoms": "Si2–O3", "group": "OH", "length_ang": 1.688, "bond_order": 0.68, "charge": -0.94, "hydrogen_bonds_accepted": 0, "angle_from_the_leaving_atom": 92}, {"atoms": "Si2–O4", "group": "OH", "length_ang": 1.687, "bond_order": 0.68, "charge": -0.94, "hydrogen_bonds_accepted": 0, "angle_from_the_leaving_atom": 92}, {"atoms": "Si2–F6", "group": "F", "length_ang": 1.776, "bond_order": 0.45, "charge": -0.68, "hydrogen_bonds_accepted": 0, "angle_from_the_leaving_atom": 178}]}, {"point": "saddle 2", "what": "Between the two ends of its descents, Si2–O5 breaks and H9 moves from O3 to O5.", "unstable_mode_per_cm": "161i", "that_mode_mostly_changes": ["Si2–O5", "O5–H9"], "free_energy_at_25_C_kJ_per_mol": {"ωB97M-V": 43.2, "PBE0-D3(BJ)": 43.3, "r²SCAN-D4": 33.2, "LC-ωPBE-D3(BJ)": 53.7, "CCSD(T)": 41.4, "ωB97M-V in C-PCM": 40.7}, "energy_without_thermal_terms_by_ωB97M-V_kJ_per_mol": -6.5, "centre": "Si2", "centre's_charge": 1.96, "centre's_neighbours": [{"atoms": "Si2–O5", "group": "OH, which leaves", "length_ang": 2.508, "bond_order": 0.16, "charge": -1.0, "hydrogen_bonds_accepted": 1}, {"atoms": "Si2–O1", "group": "OH", "length_ang": 1.646, "bond_order": 0.73, "charge": -0.92, "hydrogen_bonds_accepted": 0, "angle_from_the_leaving_atom": 84}, {"atoms": "Si2–O3", "group": "OH", "length_ang": 1.643, "bond_order": 0.74, "charge": -0.95, "hydrogen_bonds_accepted": 0, "angle_from_the_leaving_atom": 73}, {"atoms": "Si2–O4", "group": "OH", "length_ang": 1.63, "bond_order": 0.77, "charge": -0.94, "hydrogen_bonds_accepted": 0, "angle_from_the_leaving_atom": 85}, {"atoms": "Si2–F6", "group": "F", "length_ang": 1.632, "bond_order": 0.57, "charge": -0.62, "hydrogen_bonds_accepted": 0, "angle_from_the_leaving_atom": 173}], "other_changing_bonds": [{"atoms": "O5–H9", "length_ang": 1.842, "bond_order": 0.08}]}, {"point": "the products' complex", "molecules": "SiH₂O₃F⁻ + 2 H₂O", "free_energy_at_25_C_kJ_per_mol": {"ωB97M-V": -3.4, "PBE0-D3(BJ)": -5.9, "r²SCAN-D4": -11.4, "LC-ωPBE-D3(BJ)": 5.4, "CCSD(T)": -8.2, "ωB97M-V in C-PCM": -0.4}, "energy_without_thermal_terms_by_ωB97M-V_kJ_per_mol": -51.4, "centre": "Si2", "centre's_charge": 1.92, "centre's_neighbours": [{"atoms": "Si2–O5", "group": "OH₂, which leaves", "length_ang": 3.721, "bond_order": 0, "charge": -0.8, "hydrogen_bonds_accepted": 1}, {"atoms": "Si2–O1", "group": "OH", "length_ang": 1.657, "bond_order": 0.7, "charge": -0.94, "hydrogen_bonds_accepted": 0}, {"atoms": "Si2–O3", "group": "O", "length_ang": 1.571, "bond_order": 1.05, "charge": -1.15, "hydrogen_bonds_accepted": 1}, {"atoms": "Si2–O4", "group": "OH", "length_ang": 1.642, "bond_order": 0.73, "charge": -0.96, "hydrogen_bonds_accepted": 0}, {"atoms": "Si2–F6", "group": "F", "length_ang": 1.646, "bond_order": 0.56, "charge": -0.62, "hydrogen_bonds_accepted": 0}]}], "barrier": {"at_25_C_kJ_per_mol": {"ωB97M-V": 57.1, "PBE0-D3(BJ)": 61.8, "r²SCAN-D4": 56.0, "LC-ωPBE-D3(BJ)": 64.4, "CCSD(T)": 56.8, "ωB97M-V in C-PCM": 57.9}, "range_over_the_methods_kJ_per_mol": 8.4, "that_range_as_percent_of_ωB97M-V's_barrier": 15, "by_ωB97M-V_it_runs": "from the reactants' complex to saddle 2", "its_parts_by_ωB97M-V_kJ_per_mol": {"energy_in_a_vacuum": 28.8, "the_continuum": 27.1, "zero_point_energy": -1.8, "thermal_enthalpy": -2.1, "minus_T_times_entropy": 5.1}, "the_same_rise_by_the_structures'_B3LYP-D4_kJ_per_mol": 71.2}, "rates": [{"celsius": 25, "barrier_by_ωB97M-V_kJ_per_mol": 57.1, "log10_of_the_rate_per_second_with_1_mol_per_L_of_etchant": {"ωB97M-V": 2.8, "PBE0-D3(BJ)": 2.0, "r²SCAN-D4": 3.0, "LC-ωPBE-D3(BJ)": 1.5, "CCSD(T)": 2.8, "ωB97M-V in C-PCM": 2.6}, "log10_of_the_dilute_rate_constant_from_the_separate_reactants_by_ωB97M-V_L_per_mol_s": 5.2}, {"celsius": 80, "barrier_by_ωB97M-V_kJ_per_mol": 57.8, "log10_of_the_rate_per_second_with_1_mol_per_L_of_etchant": {"ωB97M-V": 4.3, "PBE0-D3(BJ)": 3.6, "r²SCAN-D4": 4.5, "LC-ωPBE-D3(BJ)": 3.2, "CCSD(T)": 4.4, "ωB97M-V in C-PCM": 4.2}}], "net_reaction": {"about": "That bond's reaction with the neutral reagent, between separate molecules in the continuum with no explicit water, each at 1 mol/L but for water, which is pure. Against eight measured equilibria, ωB97M-V's net reactions are 28 kJ/mol (109%) too favourable for the four in which HF replaces a borate's OH, and 6 (47%) off on average for the rest. Against the NBS tables (Wagman et al., J. Phys. Chem. Ref. Data 11, Suppl. 2, 1982), ωB97M-V in SMD hydrates a lone HF 14 kJ/mol (43%) too weakly, and a water 4 kJ/mol (16%) too strongly, which by itself makes the side with HF too high.", "smiles": "F + O[Si](O)(O)O >> O + O[Si](O)(O)F", "free_energy_at_25_C_kJ_per_mol": {"ωB97M-V": -34.2, "PBE0-D3(BJ)": -32.8, "r²SCAN-D4": -36.2, "LC-ωPBE-D3(BJ)": -33.0, "CCSD(T)": -35.1, "ωB97M-V in C-PCM": -31.8}, "energy_without_thermal_terms_by_ωB97M-V_kJ_per_mol": -40.0}, "starts_in_the_search": 11155, "series": ["Si–OH, with OH or OSiH₃ on the centre, in which what changes is the number of OSiH₃ groups on the centre", "Si–OH, with OH or F on the centre, in which what changes is the number of F groups on the centre", "Si(OH)₃ bound to a precursor's leftover group, in which what changes is the group that leaves", "Si–OH, with OH or CH₃ on the centre, in which what changes is the number of CH₃ groups on the centre", "Si(OH)₃–OH with each etchant"], "structures_ang": {"the separate cluster": ["O -0.570 -1.533 0.011", "Si 0.000 -0.001 0.001", "O -1.111 1.107 -0.460", "O 1.263 -0.134 -1.029", "O 0.416 0.558 1.480", "H -1.345 -1.737 0.555", "H -1.536 1.007 -1.324", "H 1.793 0.654 -1.218", "H 1.091 0.079 1.984"], "the reactants' complex": ["O -1.653 -1.635 1.464", "Si -0.826 -0.421 0.725", "O -1.446 -0.112 -0.738", "O 0.752 -0.848 0.677", "O -1.070 0.916 1.656", "F 0.010 0.984 -2.415", "O 2.163 0.545 -1.138", "H -1.568 -2.528 1.098", "H -0.861 0.351 -1.448", "H 1.343 -0.338 0.055", "H -0.692 0.919 2.548", "H 2.493 1.385 -0.788", "H 1.355 0.783 -1.696"], "saddle 1": ["O 0.133 0.580 -1.507", "Si -0.222 1.098 0.026", "O 0.953 1.897 0.867", "O -1.279 0.150 0.880", "O -1.181 2.426 -0.299", "F 1.161 -0.619 0.517", "O 0.449 -3.064 -0.005", "H 0.714 -0.197 -1.485", "H 1.637 1.271 1.156", "H -0.872 -0.685 1.158", "H -1.991 2.253 -0.798", "H -0.227 -2.987 -0.694", "H 0.725 -2.124 0.184"], "intermediate 1": ["O 0.576 -1.568 0.132", "Si 0.718 0.108 0.185", "O 0.170 1.047 -1.106", "O 1.467 0.887 1.481", "O -0.837 0.173 0.976", "F 2.298 -0.026 -0.614", "O -2.941 -0.858 -0.373", "H 1.333 -1.988 -0.298", "H 0.858 1.207 -1.767", "H 2.413 1.031 1.331", "H -1.088 1.067 1.248", "H -2.808 -0.608 -1.299", "H -2.158 -0.473 0.105"], "saddle 2": ["O -1.803 -0.576 -0.752", "Si -0.859 0.772 -0.759", "O -1.082 1.871 0.443", "O 0.644 0.604 -1.366", "O 0.099 -0.233 1.330", "F -1.575 1.567 -1.992", "O 2.272 -0.854 0.234", "H -1.568 -1.212 -0.061", "H -0.703 1.422 1.236", "H 1.307 0.063 -0.863", "H -0.403 -0.926 1.781", "H 1.399 -0.709 0.789", "H 2.271 -1.789 -0.019"], "the products' complex": ["O -0.875 -1.901 -2.238", "Si -0.792 -0.845 -0.964", "O -0.329 -1.436 0.416", "O 0.084 0.391 -1.597", "O 1.348 1.944 0.257", "F -2.325 -0.258 -0.837", "O 0.909 0.049 2.148", "H -1.280 -2.763 -2.066", "H 1.209 1.345 1.038", "H 0.543 0.990 -0.955", "H 0.840 2.745 0.457", "H 0.272 0.288 2.837", "H 0.397 -0.547 1.501"]}, "run_times": ["search by a learned potential (OrbMol-v2) plus a model of solvation (13 atoms): 897 s on 16 vCPUs (AMD EPYC).", "convergence of saddles, with the descents to their ends, by B3LYP-D4 in C-PCM water, in PySCF, 2 runs (13 atoms): 258 to 475 s each on 4 vCPUs (AMD EPYC).", "relaxation of the lowest candidates by B3LYP-D4 in C-PCM water, in PySCF, 8 runs (2 to 13 atoms): 12 to 233 s each on 4 vCPUs (AMD EPYC).", "vibrations by B3LYP-D4 in C-PCM water, in PySCF, 10 runs (2 to 13 atoms): 7 to 351 s each on 4 vCPUs (AMD EPYC).", "search by a learned potential (OrbMol-v2) plus a model of solvation, 5 runs (2 to 9 atoms): 10 to 208 s each on 4 vCPUs (AMD EPYC).", "def2-TZVPD single points in PySCF, in four functionals in SMD water, and in ωB97M-V also in C-PCM and a vacuum, 10 runs (2 to 13 atoms): 11 to 206 s each on 4 vCPUs (AMD EPYC, Intel Xeon)."]}